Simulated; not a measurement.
{"formula": "Ti2FeCoSb2", "space_group": "P-4m2", "property": "orbital make-up of the electronic states", "method": {"name": "r²SCAN, with Löwdin's projections of the states", "program": "our DFT code", "known_error": "In our tests on 61 crystals, our DFT code and VASP agreed within 0.05 eV on a centre and 1 point on a share nine times in ten, but another choice of orbitals often changes a share by 10 to 60% of itself, and typically moves a centre by 0.1 eV, or by 0.3 for an early metal's d and 0.7 for a metal's p."}, "notes": ["Our DFT code projects the states on free atoms' orbitals, made orthogonal by Löwdin's method, and our own script averages over energy, so counts and shares are approximate.", "A shell's centre is the mean energy of the middle 80% of its filled states, over all its element's atoms, and its marks are the means around their 10% and 90% points. Its count includes its share of the bonds, so a formally empty shell has one too.", "Energies are from the Fermi level, and states are counted down to −12 eV, or −17 for Ti 3d, Sb 5s and Sb 5p. A shell may have gaps between its marks, so its centre is a mean and needn't be a level. Weight in a distant band can pull a mark far out, and the centre too.", "Densities of states are of both spins, and are converged to about 5%, except beside narrow peaks and in dips. Those at the Fermi level are averaged over about 0.1 eV, so beside a steep edge they take in its tail.", "The rest of the states lies in shells that aren't named, such as most elements' outer s, or in no orbital, as between the atoms. Most metals' empty p shells aren't projected on, so their neighbours' counts and shares take in part of that weight.", "These states are calculated without spin–orbit coupling, which would split Sb 5p.", "The remaining notes are on the crystal's structure and ground state.", "r²SCAN puts the magnetic metals Cr, Fe and Co too low in energy beside many of their compounds, so one that has been made can seem unstable, most of all where that element is among its competing phases.", "r²SCAN can give a metal moments that are too large, or that the real one lacks, and can choose the wrong order."], "values": {"filled_shells": {"Ti 3d": {"electrons_per_atom": 2.9, "centre_eV": -1.76, "lower_mark_eV": -4.7, "upper_mark_eV": -0.5}, "Fe 3d": {"electrons_per_atom": 6.9, "centre_eV": -2.15, "lower_mark_eV": -3.9, "upper_mark_eV": -0.8}, "Co 3d": {"electrons_per_atom": 8.1, "centre_eV": -1.66, "lower_mark_eV": -3.3, "upper_mark_eV": -0.8}, "Sb 5s": {"electrons_per_atom": 1.5, "centre_eV": -10.31, "lower_mark_eV": -11.1, "upper_mark_eV": -7.7}, "Sb 5p": {"electrons_per_atom": 3.8, "centre_eV": -3.79, "lower_mark_eV": -5.5, "upper_mark_eV": -1.4}}, "states_at_the_fermi_level_per_eV_per_atom": 0.33, "mean_states_per_eV_per_atom_in_ranges_from_the_fermi_level": {"−1.5 to 0 eV": 1.18, "−0.3 to 0 eV": 0.24, "0 to 0.3 eV": 0.42, "0 to 1.5 eV": 0.5}, "shares_at_the_fermi_level_percent": {"Fe 3d": 45, "Ti 3d": 30, "Co 3d": 10, "Sb 5p": 6, "the rest": 8}, "states_at_the_fermi_level_per_eV_per_atom_of_its_element": {"Ti 3d": 0.31, "Fe 3d": 0.91, "Co 3d": 0.21, "Sb 5s": 0.004, "Sb 5p": 0.058}}, "structure": {"cell": {"a": 4.178, "c": 5.93}, "sites": [["Ti", "2g", 0, 0.5, 0.2562], ["Fe", "1a", 0, 0, 0], ["Co", "1c", 0.5, 0.5, 0.5], ["Sb", "2g", 0, 0.5, 0.7517]], "relaxed_in": "r²SCAN", "starting_structure": "a calculated one from the Open Quantum Materials Database"}, "ground_state": {"method": "r²SCAN", "program": "our DFT code", "energy_above_hull_meV_per_atom": 28, "magnetic_order": "antiferromagnetic"}, "notes_on_the_results": {"notes": ["Within 1.5 eV of the Fermi level the density of states, per eV and atom and averaged over about 0.1 eV, is highest (2.25) at −1.40 eV. It stays above half of that from −1.98 to −0.73 eV, which reaches beyond those 1.5 eV. Within 1.5 eV of the Fermi level it is lowest (0.011) at +0.65 eV."]}, "run_times": {"this_property": ["Our DFT code, r²SCAN single point with density of states (12 atoms, 243 k-points, 1,536-point k-mesh for the density of states, spin-polarised): 45 s on 16 vCPUs (AMD EPYC)."]}}